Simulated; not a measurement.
{"formula": "Pd5Cu4Au4", "space_group": "I4/m", "property": "plasma frequency and Fermi velocity", "method": {"name": "r²SCAN", "program": "The DFT code and BoltzTraP2 26.3.1", "known_error": "In our tests on 28 metals, its plasma frequencies missed the measured ones by 13% in the median and were mostly too high, most of all in the magnets Fe and FeSn, at 1.7 and 2.6 times the measured."}, "notes": ["BoltzTraP2 interpolated the bands from 3082 irreducible k-points. The sums over the Fermi surface are at 300 K, without spin–orbit coupling. The plasma frequency is Drude's, unscreened. All electrons are taken to have one mean free path λ, which isn't calculated. Correlations that make electrons heavier are left out."], "structure": {"cell": {"a": 9.779, "c": 4.005}, "sites": [["Pd", "2a", 0, 0, 0], ["Pd", "8h", 0.3122, 0.4403, 0], ["Cu", "8h", 0.1401, 0.2275, 0], ["Au", "8h", 0.0938, 0.6203, 0]], "relaxed_in": "r²SCAN", "starting_structure": "a calculated one from the Alexandria database"}, "values": {"plasma_frequency_eV": 5.04, "rms_fermi_velocity_1e5_m_per_s": 6.34, "resistivity_times_mean_free_path_1e-16_ohm_m2": 13.5, "lowest_plasma_frequency_eV": 4.8, "highest_plasma_frequency_eV": 5.49, "resistivity_times_mean_free_path_along_best_axis_1e-16_ohm_m2": 11.8, "resistivity_times_mean_free_path_along_worst_axis_1e-16_ohm_m2": 14.5}, "ground_state": {"method": "r²SCAN", "program": "dft", "energy_above_hull_meV_per_atom": 38, "magnetic_order": "none"}, "notes_on_the_results": {"notes": ["The plasma frequency is 4.80 eV in the ab plane and 5.49 along c, with a root mean square of 5.04. On their own k-mesh, these sums have 0.36 states per eV and atom at the Fermi level.", "The resistivity times λ is 14.5 × 10⁻¹⁶ Ω m² in the ab plane and 11.8 along c, with a harmonic mean of 13.5."]}, "run_times": {"this_property": ["r²SCAN single point with band energies, 14 runs (13 atoms, 320 k-points): from 18 s (bands at 56 k-points) to 67 s (bands at 320 k-points) on 16 vCPUs, summing to 9.2 min.", "BoltzTraP2, band interpolation and Boltzmann transport, 5 runs (13 atoms): from 12 s (7 bands, 56 irreducible k-points) to 80 s (9 bands, 3,082 irreducible k-points) on 4 vCPUs (AMD EPYC), summing to 2.4 min.", "Together these used 2.6 vCPU-hours."]}}